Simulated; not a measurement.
{"formula": "AgMg2InSe4", "space_group": "Cm", "property": "point defect", "of": {"defect": "Tb on Ag's site"}, "method": {"name": "r²SCAN+rVV10 supercell at one k-point, searched from several starting structures in PBEsol, corrected for its size, and set against HSE06's band edges, with the 4f electrons of Tb held in the core, as many as Tb³⁺ has", "program": "VASP 6.6.1, with our DFT code for the band edges and the permittivity, and pydefect 0.10.1 for the correction", "known_error": "This sort of defect wasn't checked systematically, but donors' levels deeper than 0.1 eV were 0.4 eV from measured ones on average, and anion vacancies' 0.6 eV; any level at which the 4f shell of Tb gains or loses an electron is missing, and so is any charge that needs one; formation energies were 0.5 eV off for Schottky and Frenkel pairs, nearly all in halides, and a like calculation of neutral oxygen vacancies was 0.8 eV off."}, "notes": ["Charges from +2 to 0 were calculated, in a supercell of 48 atoms whose images lie 10.1 Å apart. There, at one mean-value k-point, away from Γ, VASP relaxed eleven defect structures with PBEsol, and then, with r²SCAN+rVV10, the best at each charge that the defect held. A relaxation stops, often at its first step in the second functional, once it is predicted to gain under 4 meV more in the first or 8 meV in the second, and that gain is counted. One that runs out of steps may have up to 50 meV left. The size correction (after Kumagai and Oba) uses a static permittivity of 8.3 to 9.8 by axis.", "The 4f electrons of Tb are held in the core, so any band edge, level or trapping that they would bring is left out.", "Only the nearest neighbours are listed, so longer bonds may be left out.", "The remaining notes are on the crystal's structure and ground state.", "r²SCAN+rVV10 puts Cu's and Ag's filled d levels too high, so such a compound's gap is typically 0.6 to 1.1 eV too narrow, and can close."], "caution": "Some of these results are doubtful; see the notes after them.", "values": {"host_band_gap_eV": 1.16, "stable_charges": [2, 1], "further_charges_may_be_stable": true, "transition_levels": [{"charges": "+2/+1", "above_valence_band_eV": null, "below_conduction_band_eV": null}], "formation_energy_with_fermi_level_at_valence_band_top_eV": {"+2": 0.37, "+1": null}, "formation_energy_with_fermi_level_in_mid_gap_eV": 1.53, "growth_for_these_energies": {"favours_the_defect": "most", "chemical_potentials_from_elements_at_0_K_eV": {"Tb": -4.72, "Ag": 0.0}, "in_equilibrium_with": ["the phases into which the crystal would decompose, in its place", "elemental Ag", "solid MgSe from the Materials Project", "solid AgInSe₂ from the Materials Project", "solid Tb₂Se₃ from the Materials Project", "solid MgIn₂Se₄ from the Materials Project"]}, "unpaired_electrons_outside_4f_shells": {"+2": 0, "+1": 1}}, "structure": {"cell": {"a": 15.444, "b": 4.238, "c": 7.34, "beta": 117.11}, "sites": [["Ag", "2a", 0, 0, 0], ["Mg", "2a", 0.2277, 0, 0.5757], ["Mg", "2a", 0.7388, 0, 0.0929], ["In", "2a", 0.4761, 0, 0.52], ["Se", "2a", 0.1876, 0, 0.2022], ["Se", "2a", 0.413, 0, 0.7843], ["Se", "2a", 0.6687, 0, 0.6945], ["Se", "2a", 0.9296, 0, 0.2799]], "relaxed_in": "r²SCAN+rVV10", "starting_structure": "a calculated one, made by putting other elements into a structure from the Materials Project or the Crystallography Open Database and relaxing it with the learned potential PET-OMat"}, "ground_state": {"method": "r²SCAN+rVV10", "program": "our DFT code", "energy_above_hull_meV_per_atom": 36, "magnetic_order": "none"}, "notes_on_the_results": {"notes": ["Aligned by the mean electrostatic potential, HSE06's valence-band top lies 0.41 eV below r²SCAN+rVV10's, and its conduction-band bottom 0.19 eV above r²SCAN+rVV10's, whose gap is 0.57 eV with the supercell's settings. Unless it is said below, a deep level stays put while those edges move, so its depth changes by that edge's shift.", "It isn't known whether the defect can turn negative.", "At a charge of +2, it has 4 Se at 2.72 to 2.75 Å, where Ag had 4 Se at 2.58 to 2.73 Å, and lies 0.3 Å off the site. At a charge of +1 the defect has the localised electron. 30% of its orbital is on one In, with 28% in all on three Se and 8% on another In, up to 4.4 Å away. The first In's 4 bonds to Se, of 2.61 Å, lengthen by between 0.06 and 0.12 Å.", "These energies put the crystal 36 meV per atom above its competing phases of other formulas, so it is taken as level with them, which narrows the chemical potentials' range or fixes them.", "The following capture's numbers are only for information, and aren't settled, since the energy of one of its two charges isn't. At a charge of +1 the defect can capture a hole from the valence-band top, which frees 1.00 eV. The atoms then move, by 3.9 amu^½ Å in mass-weighted distance, and give 0.33 eV to phonons, so the emission peaks at 0.66 eV. Of that relaxation, 0.08 eV is the correction for the cell's size, mostly for the ions' polarisation beyond it. The motion and its forces are only those within the cell. By the forces that set off that motion, the phonons' mean energy is 22 meV, and so the Huang–Rhys factor is 15. That makes the band 0.20 eV wide at half its height in the cold, and 0.32 eV at 300 K. The two states' parabolas cross 0.33 eV up, which is the classical barrier to capture without light. Any error in HSE06's gap passes into these energies.", "These further numbers aren't settled. A state at a charge of 0 isn't counted, since this method can't put a further, loosely held electron on the same footing as the trapped first one. If it is counted, then by r²SCAN+rVV10's own states, at +2, +1 and 0, without the trapped one, (+1/0) lies 0.51 eV inside the conduction band. A carrier in a wide orbital is counted from its band edge there, and moves with it from r²SCAN to HSE06. The energy of so spread an electron depends on the cell. At its one k-point, the perfect crystal's lowest empty level lies 0.83 eV above the conduction-band bottom.", "At a charge of +1 the electron is loosely trapped. In our tests such ones came out up to 1.1 eV deeper than in HSE06, so that charge's energy and levels aren't settled. Whether a charge more negative than +1 is stable isn't known, since that turns on an energy that this method can't give.", "These numbers aren't settled, and are only for information. With the Fermi level at the valence-band top, the formation energy came out at 1.37 eV at a charge of +1 and 2.50 eV or less at 0. A bound isn't a run's energy, but that of the next charge with a weakly bound carrier added. A localised carrier's energy is from an orbital of the distorted cell without it, and moves with its band edge from r²SCAN to HSE06. Counted from the valence-band top, the runs put the level (+2/+1) at 1.00 eV."]}, "run_times": {"this_property": ["Our DFT code, r²SCAN single point, 2 runs (8 atoms): 10 s (48 k-points) and 22 s (200 k-points) on 4 vCPUs (AMD EPYC).", "Our DFT code, r²SCAN single point with band energies (8 atoms, 120 k-points, bands at 146 k-points): 12 s on 16 vCPUs (AMD EPYC).", "Our DFT code, r²SCAN single point with band energies (8 atoms, 120 k-points, bands at 21 k-points): 20 s on 4 vCPUs (AMD EPYC).", "Our DFT code, HSE06 single point with band energies (8 atoms, 80 k-points, bands at 1 k-point): 86 s on 16 vCPUs (AMD EPYC).", "Our DFT code, r²SCAN single point with band energies (8 atoms, 108 k-points, bands at 4 k-points): 17 s on 4 vCPUs (AMD EPYC).", "Our DFT code, r²SCAN DFPT Γ-point phonons, permittivity and Born charges with their ground state (8 atoms, 200 k-points, further k-points of its own for the field's response): 2.0 min on 16 vCPUs (AMD EPYC).", "pydefect, finite-size charge corrections, 14 runs: 2 to 4 s each on 4 vCPUs (AMD EPYC), summing to 34 s.", "Its runs, timed or not, include those on the perfect crystal, and any on an element, but not those behind its hull of competing phases."]}}